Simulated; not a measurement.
{"formula": "AlSnSe2", "space_group": "I4/mcm", "property": "relaxed structure and formation energy", "method": {"name": "r²SCAN+rVV10", "program": "our DFT code", "known_error": "On compounds with a large volume per atom in our tests, it missed measured formation enthalpies by 0.06 eV per atom and volumes by 1.7% on average. Its competing phases and elements may have used one too. Put on one zero, their energies agreed within 0.13 meV per atom in nine of ten, but about one magnetic run in fifty ended in another state."}, "notes": ["A learned potential took the relaxation's first steps, and DFT finished it. No distortion of lower symmetry was looked for, except any that an order of spins or orbitals brings, so the crystal may be unstable against one.", "The values with spin–orbit coupling rest on a further run, with no atom moved. All the others leave it out.", "The hull is built from a list of measured and predicted phases of these elements, in the same method. Most of those were relaxed by a learned potential and then loosely by DFT, which in a few left the potential's cell as it was.", "The states at the Fermi level are averaged over about 0.1 eV.", "The formation energy is relative to fcc Al, grey Sn and trigonal Se.", "Our list of phases has no other structure of this formula, so none was compared."], "values": {"formation_energy_eV_per_atom": -0.672, "energy_above_hull_meV_per_atom": 75, "cohesive_energy_eV_per_atom": 3.83, "band_gap_eV": 0.0, "states_at_fermi_level_per_eV_per_atom": 0.29, "unenhanced_sommerfeld_coefficient_mJ_per_K2_per_mol_of_atoms": 0.68, "density_g_per_cm3": 4.84, "volume_Å3_per_atom": 26.06, "magnetic_order": "none", "formation_energy_with_spin_orbit_eV_per_atom": -0.669, "band_gap_with_spin_orbit_eV": 0.0, "states_at_fermi_level_with_spin_orbit_per_eV_per_atom": 0.32, "dimensions_of_bonding": 3, "is_polar": false, "nearest_neighbours_Å": {"Al–Se": 2.41, "Sn–Se": 3.06}, "neighbours": {"Al": "4 Se at 2.41 Å [AlSe₄ tetrahedron, angles 99 to 115°]", "Sn": "4 Se at 3.06 Å and 2 Sn at 3.15 Å", "Se": "2 Al at 2.41 Å (81° apart) and 2 Sn at 3.06 Å"}, "shortest_distances_of_other_pairs_Å": {"Al–Al": 3.15}, "lowest_mixture_of_other_formulas": [{"formula": "Al4SnSe7", "space_group": "Pc", "share_of_atoms": 0.75, "formation_energy_eV_per_atom": -0.917, "structure_is_by_analogy": true}, {"formula": "SnSe", "space_group": "Pnma", "share_of_atoms": 0.125, "formation_energy_eV_per_atom": -0.478, "structure_is_from": "the Materials Project"}, {"formula": "Sn", "share_of_atoms": 0.125}], "energy_above_that_mixture_meV_per_atom": 75}, "structure": {"cell": {"a": 8.138, "c": 6.295}, "sites": [["Al", "4b", 0, 0.5, 0.25], ["Sn", "4c", 0, 0, 0], ["Se", "8h", 0.1591, 0.6591, 0]], "relaxed_in": "r²SCAN+rVV10", "before_relaxation": {"source": "a calculated one from the Alexandria database", "space_group": "I4/mcm", "cell": {"a": 8.26, "c": 6.375}, "sites": [["Al", "4b", 0, 0.5, 0.25], ["Sn", "4c", 0, 0, 0], ["Se", "8h", 0.158, 0.658, 0]]}}, "repeats": [{"of": "relaxation and ground state", "report": ["VASP relaxed AlSnSe₂ again in r²SCAN+rVV10, from our DFT code's structure but with its own starting spins, with VASP's own PAW files and energies of the elements. Our DFT code's values are in brackets.", "It has space group I4/mcm, with a = 8.145 Å (8.138 Å), c = 6.298 Å (6.295 Å), and no atom shifted by more than 0.004 Å within the cell.", "Formation energy: −0.677 eV per atom (−0.672).", "Volume: 26.11 Å³ per atom (26.06).", "Gap: 0.00 eV (0.00)."], "run_times": {"this_calculation": ["The learned potential PET-OMat, finite-difference Hessian to precondition DFT's relaxation, 3 runs (8 atoms): 9 to 11 s each on 4 vCPUs (Intel Xeon), summing to 30 s."]}}], "notes_on_the_results": {"notes": ["Through its 4 Se, Al shares edges with 2 Al, and corners with 8 Sn. Through its 4 Se, Sn shares corners with 8 Al and 4 Sn (Sn–Se–Sn 140°).", "No moments survive from a start with parallel spins.", "Its electrons could fill whole bands, but these overlap the next by at least 1.34 eV."]}, "run_times": {"relaxation_and_ground_state": ["The learned potential PET-MAD, first guess at the structure, which DFT may not use (8 atoms): 11 s on 4 vCPUs (AMD EPYC).", "Our DFT code, r²SCAN+rVV10 single point, 3 runs (8 atoms): from 9 s (192 k-points, light settings) to 12 s (192 k-points, spin-polarised, light settings) on 4 vCPUs (AMD EPYC), summing to 32 s.", "Our DFT code, r²SCAN+rVV10 relaxation, 2 runs (8 atoms): 7 s (192 k-points, 6 steps) and 11 s (8×8×8 k-mesh, 5 steps) on 16 vCPUs (AMD EPYC).", "Our DFT code, r²SCAN+rVV10 single point with band energies (8 atoms, 256 k-points, bands at 146 k-points): 13 s on 16 vCPUs (AMD EPYC).", "Our DFT code, r²SCAN+rVV10 single point with density of states (8 atoms, 5×5×5 k-mesh, 10×10×10 k-mesh for the density of states): 6 s on 16 vCPUs (AMD EPYC).", "Our DFT code, r²SCAN+rVV10+SOC single point with density of states (8 atoms, 5×5×5 k-mesh, 10×10×10 k-mesh for the density of states): 18 s on 16 vCPUs (AMD EPYC).", "Together these used 18 vCPU-minutes."]}}